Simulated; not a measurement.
{"formula": "Pa2NiBi4", "space_group": "P-4m2", "property": "magnetic ground state among collinear orders", "method": {"name": "r²SCAN+rVV10", "program": "dft", "known_error": "On compounds of Ce, Yb and the actinides in our tests, it told rightly whether a magnet has a net moment or is an antiferromagnet in 29 of 41, and gave moments to 30 of 43 that have no magnetic order. Its competing phases and elements may have used any of our builds. Put on one zero, their energies agreed within 0.13 meV per atom in nine of ten, but about one magnetic run in fifty ended in another state."}, "notes": ["The moments are spins alone, and a site's is that within a sphere whose radius is about 0.4 of its atom's shortest bond.", "The values with spin–orbit coupling rest on a further run, with no atom moved and the spins started along c. All the others leave it out.", "Few compounds of Pa have been made, so a missing competing phase is likelier than usual.", "A partly filled 5f shell has several states in r²SCAN, and a calculation can end in one that is up to 0.1 eV per atom above the lowest, with another gap and another ranking of the magnetic orders. In our tests, r²SCAN's volumes for metals with moments on uranium, plutonium or americium ran from 6% too small to 15% too large.", "DFT can miss strong correlation in the 5f bands of protactinium, so the real states at the Fermi level may be quite different.", "r²SCAN+rVV10 can give a metal moments that are too large, or that the real one lacks, and can choose the wrong order."], "caution": "Some of these results are doubtful; see the notes after them.", "values": {"magnetic_order": "antiferromagnetic", "kind_of_order_is_decided_in_this_method": true, "net_moment_μB_per_formula_unit": 0.0, "site_moments_μB": {"Pa": [0.8, -0.8]}, "with_spin_orbit": {"sizes_of_spin_moments_μB": {"Pa": 0.39}}, "without_it_on_the_same_k_points": {"sizes_of_spin_moments_μB": {"Pa": 0.82}}, "list_of_orders": [{"order": "the ground state's order (spins opposed in none of the Pa–Pa pairs at 4.49 Å, all at 5.10 Å and all at 5.99 Å)", "energy_meV_per_magnetic_atom": -8.7}, {"order": "spins opposed in half of the Pa–Pa pairs at 4.49 Å, half at 5.10 Å and half at 5.99 Å", "energy_meV_per_magnetic_atom": -5.8}, {"order": "spins opposed in none of the Pa–Pa pairs at 4.49 Å, none at 5.10 Å and all at 5.99 Å", "energy_meV_per_magnetic_atom": -2.6}, {"order": "parallel spins (0.6 μB on Pa)", "energy_meV_per_magnetic_atom": 0}, {"order": "spins opposed in all of the Pa–Pa pairs at 4.49 Å, half at 5.10 Å and half at 5.99 Å", "energy_meV_per_magnetic_atom": 0.4}]}, "structure": {"cell": {"a": 4.504, "c": 9.082}, "sites": [["Pa", "2g", 0, 0.5, 0.2213], ["Ni", "1a", 0, 0, 0], ["Bi", "1c", 0.5, 0.5, 0.5], ["Bi", "1d", 0, 0, 0.5], ["Bi", "2g", 0, 0.5, 0.8502]], "relaxed_in": "r²SCAN+rVV10", "starting_structure": "a guess, made by putting other elements into another crystal's structure, and relaxing or resizing it with learned potentials"}, "ground_state": {"method": "r²SCAN+rVV10", "program": "dft", "energy_above_hull_meV_per_atom": 0}, "notes_on_the_results": {"notes": ["By their coarse meshes of k-points, the list's energies can be several meV off.", "The moments on protactinium are the spins alone, without the orbital moment, which opposes the spin and is usually as large or larger. The real moments on protactinium, and their order, may be quite different, and in many such metals they vanish.", "Spins are parallel out to 4.50 Å, and opposed in all of the Pa–Pa pairs at 5.13 Å and in all at 5.98 Å. The spins form alternating (001) layers, 4.0 to 5.1 Å apart.", "No state is clearly lower than this one, of those found from eight collinear starts. The list's distances and energies, per Pa, are from rougher runs with fewer k-points, on the structure relaxed from parallel spins. With the two compared states relaxed and with the full k-points, this state lies 8.1 meV per Pa below parallel spins. The list leaves out further states, from −0.4 up.", "Spin–orbit coupling takes the ground state's density of states at the Fermi level from 0.95 to 1.35 per eV per atom. So large a change may come from a sharp peak, and is then unreliable."]}}